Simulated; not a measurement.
{"formula": "Sr8AuP5", "space_group": "I-4", "property": "refractive index and optical absorption", "method": {"name": "r²SCAN+rVV10 by independent particles, moved to HSE06's gap, without excitons, local fields, phonons or spin–orbit coupling", "program": "dft", "known_error": "In our tests on 54 crystals with direct gaps over 1.2 eV, it missed the refractive index measured below the gap by 3% on average, while Abbe numbers were about a quarter too high, and absorption near the edge was often only half the measured."}, "notes": ["If p, d or f levels of Au form a band edge, spin–orbit coupling mixes them, which can brighten a weak or forbidden transition, though not one that parity forbids.", "The onsets share the error of HSE06's gap. In our tests on 150 semiconductors to which it gave 1 to 4 eV, HSE06 missed the measured gap by 0.3 eV on average, and was up to about 1 eV too narrow in ionic ones.", "Coordinates of k are in the reciprocal axes of the conventional cell.", "The remaining notes are on the crystal's structure and ground state.", "The gap in r²SCAN+rVV10 is typically 20 to 30% too narrow, by our tests.", "With spin–orbit coupling a gap in r²SCAN+rVV10 is usually too narrow, so it needn't be nearer the real one than the gap without."], "caution": "Some of these results are doubtful; see the notes after them.", "structure": {"cell": {"a": 9.293, "c": 9.204}, "sites": [["Sr", "8g", 0.069, 0.1896, 0.3162], ["Sr", "8g", 0.0746, 0.3327, 0.9431], ["Au", "2a", 0, 0, 0], ["P", "2c", 0, 0.5, 0.25], ["P", "8g", 0.1333, 0.2525, 0.6293]], "relaxed_in": "r²SCAN+rVV10", "starting_structure": "a calculated one from the Alexandria database"}, "values": {"refractive_index_at_long_wavelengths": 2.94, "electronic_permittivity": 8.62, "refractive_index_at_589_nm": 3.75, "refractive_index_at_589_nm_by_polarisation": {"across c": 3.87, "along c": 3.49}, "birefringence_at_long_wavelengths": 0.116, "birefringence_at_589_nm": 0.383, "abbe_number": null, "onset_of_direct_absorption_at_1_per_μm_eV": 1.77, "onset_above_band_gap_eV": 0.15, "onset_of_direct_absorption_at_10_per_μm_eV": 1.79, "direct_absorption_at_589_nm_per_μm": 14, "efficiency_of_an_ideal_solar_cell_0.5_μm_thick_by_direct_absorption_percent": 24.9}, "ground_state": {"method": "r²SCAN+rVV10", "program": "dft", "energy_above_hull_meV_per_atom": 0, "magnetic_order": "none"}, "notes_on_the_results": {"notes": ["Every transition is moved up by 0.38 eV, which makes the least direct gap 1.77 eV, as in HSE06. The band gap in HSE06 is 1.62 eV, and without phonons nothing is absorbed between the two.", "The transition across r²SCAN+rVV10's least direct gap, at the zone-boundary point k = (0.5, 0, 0.5), is weak: its Kane energy 2|p|²/m is 0.35 eV, as a mean over polarisations (0.03 across c and 0.99 along c). The first transition at that point whose mean Kane energy is 1 eV or more lies 1.69 eV higher. But absorption is strong just above that gap, so the transition across the least direct gap doesn't describe the edge.", "The polarisations' onsets lie close together: their spread, from where one reaches 1 per μm to where all do, is 0.01 eV.", "Up to 9 eV, the mean ε₂, smoothed by 0.1 eV, has peaks of 9.8 at 2.4 eV, 11 at 3.3 eV and 8.3 at 5.9 eV.", "Light of 589 nm lies above the direct gap, so the index there is the real part of a complex one, which we haven't tested and which can change fast with the wavelength. The mean index doesn't rise from 656 nm to 486, where it is 3.70 and 3.16, so it has no Abbe number.", "Sunlight (AM1.5G) offers 24.8 mA/cm² above the band gap of 1.62 eV, of which a film 500 nm thick on a mirror, with no reflection at its front, absorbs 20.5 by direct transitions. With only the radiative loss of a perfect absorber with that gap, a film's efficiency would be 24.9%.", "Spin–orbit coupling, which is left out, narrows the least direct gap by 0.19 eV, and may move the onsets by as much."]}, "run_times": {"this_property": ["HSE06 single point with band energies (14 atoms, 32 k-points, bands at 2 k-points): 31 s on 16 vCPUs (AMD EPYC).", "r²SCAN+rVV10 single point with independent-particle optics (14 atoms, 45 k-points, 173 bands, k·p interpolation between the k-points): 85 s on 4 vCPUs (AMD EPYC).", "r²SCAN+rVV10 single point with independent-particle optics (14 atoms, 45 k-points, 1 k-point for the optics, 62 empty bands): 41 s on 4 vCPUs (AMD EPYC).", "Together these used 17 vCPU-minutes."]}}